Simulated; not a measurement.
{"material": "Fe(110) on Ta₂O₅(100) (B-type pentoxide structure)", "family": "metal films on oxides and halides", "design": {"metal": "Fe(110)", "substrate": "Ta2O5(100)"}, "interface": "Fe(110) on Ta₂O₅(100) (B-type pentoxide structure)", "metal_structure": "bcc", "model": "A clean film on a clean face, at 0 K. It is strained to a common cell with at least six of its atoms to a layer, and never to a smaller one or a multiple of that, even where the two lattices match, so it usually meets the face at many different sites. The work of adhesion is the work to part them, or twice the metal's surface energy if that is less. The contact angle follows from it by the Young–Dupré equation.", "method": "r²SCAN+rVV10 with PAW at 450 eV, in the DFT code. The learned potential PET-MAD searched for the face's reconstruction and the film's placing, and DFT relaxed the lowest that it found, with the ceramic's lower half held and the film's outer layers rigid. There is no dipole correction. Each material's crystal and surface energy, and an insulator's band edges, were calculated once beforehand, and aren't among this design's timed runs.", "check_against_measurements": {"summary": "The work of adhesion was compared with published wetting, mostly read at second hand (Harding 1970, Ogino 1973, Li 1992, Gladkikh 2015, and others). Nearly all is of liquid drops, whose works were divided by 0.78, the median ratio of the liquids' measured tensions to the calculated surface energies. On 46 pairs, changes were 0.73 J/m² off, against 0.84 for predicting none, but changes of substrate alone were no better than predicting none, and Fe, Co and Ni on silica came out about 1 J/m² too low. So the least change is supported only for a change of metal. A single contact angle, fitted to all pairs, does better, at 0.60. Pairs that reacted in the laboratory were left out, though some are allowed here, such as Ti on MgO. The angle was not scored, and the height and the barrier are unchecked. Three pairs that were found later, on Y₂O₃ and BaTiO₃, were missed by 0.4 to 0.6 J/m², and leave those figures nearly as they are. Only 16 of the listed crystals were compared, so the rest are unchecked, as are films of Sb, Bi and compounds.", "properties": {"work of adhesion": {"bar": "missed, with an error in a change of 0.73 J/m² where at most 0.45 was allowed, and 73% of signs right where 80% were needed", "least_change_taken_as_resolved": "0.8 J/m²"}}, "failed": {"a work of adhesion's change between two substrates": "an error in a change of 0.68 J/m², against a bar of 0.45 and 0.60 for predicting no change"}}, "warnings": ["PET-MAD has no spin and distorts iron films, so this placing is little better than random. A defect left in the film can lower the work by about 0.25 J/m².", "The pair was screened for reactions by a potential with no spin, which can miss this metal's.", "There is no Hubbard U, and no spin unless the metal is a magnet, so electrons that pass to the oxide's cations are poorly described."], "work_of_adhesion_J_per_m2": 1.71, "work_to_part_J_per_m2": 1.71, "work_to_part_before_sides_relax_J_per_m2": 2.75, "work_to_part_by_PET_MAD_J_per_m2": 1.78, "given_back_as_sides_relax_J_per_m2": {"film": 0.11, "ceramic": 0.92}, "contact_angle_degrees": 113, "metal_surface_energy_J_per_m2": 2.84, "ceramic_surface_energy_mean_of_both_faces_J_per_m2": 1.26, "first_layer_above_highest_ceramic_atom_angstrom": 1.67, "first_layer_to_nearest_ceramic_atom": {"Fe–O": {"least_angstrom": 1.92, "mean_angstrom": 2.19, "film_atoms": 9, "film_atoms_near_the_least": 7, "near_means_within_angstrom": 0.35}, "Fe–Ta": {"least_angstrom": 2.52, "mean_angstrom": 2.92, "film_atoms": 9, "film_atoms_near_the_least": 2, "near_means_within_angstrom": 0.35}}, "in_the_top_angstrom_of_a_cell_of_the_bare_face": "4 O and 2 Ta", "area_angstrom2": 53.4, "film_principal_strains": [0.0371, -0.0067], "angle_as_laid_between_film_shortest_in_plane_bond_and_face_shortest_repeat_degrees": 29.6, "k_mesh": [5, 3, 1], "electron_barrier_with_HSE06_edges_eV": 1.09, "ceramic_HSE06_gap_on_its_mesh_eV": 4.79, "barrier_range_over_the_middle_atoms_eV": 0.66, "barrier_definition": "The bulk's HSE06 conduction edge, lined up on the electrostatic potential at the slab's middle atoms, less the slab's r²SCAN+rVV10 Fermi level. The range is the span of those atoms' line-ups. That span is between single sites of a thin, relaxed slab, and isn't the mean's error. In 173 test designs the innermost atoms alone moved the mean by at most about 0.25 eV.", "bulk_HSE06_and_r2SCAN_edges_seconds_on_16_CPUs": 100, "crystals": ["Ta₂O₅ is indexed in C2/c, with a = 12.782 Å, b = 4.846 Å, c = 5.512 Å, β = 104.2°, as DFT relaxed it. It started from the Crystallography Open Database's entry 1528678, of Nb2O5, which PET-MAD relaxed first."], "structure_relaxed_by_PET_MAD": {"cell_angstrom": [[4.846, 0.0, 0.0], [0.0, 11.024, 0.0], [0.0, 0.0, 29.527]], "elements": ["O", "O", "O", "O", "Ta", "Ta", "Ta", "Ta", "O", "O", "O", "O", "O", "O", "O", "O", "O", "O", "O", "O", "Ta", "Ta", "Ta", "Ta", "O", "O", "O", "O", "O", "O", "O", "O", "Ta", "Ta", "Ta", "Ta", "O", "O", "O", "O", "O", "O", "O", "O", "O", "O", "O", "O", "Ta", "Ta", "Ta", "Ta", "O", "O", "O", "O", "Fe", "Fe", "Fe", "Fe", "Fe", "Fe", "Fe", "Fe", "Fe", "Fe", "Fe", "Fe", "Fe", "Fe", "Fe", "Fe", "Fe", "Fe", "Fe", "Fe", "Fe", "Fe", "Fe", "Fe", "Fe", "Fe", "Fe", "Fe", "Fe", "Fe", "Fe", "Fe", "Fe", "Fe", "Fe", "Fe"], "positions_angstrom": [[0.146, 0.429, 5.5], [0.146, 5.942, 5.5], [4.702, 3.185, 5.5], [4.702, 8.697, 5.5], [1.08, 4.433, 6.303], [1.08, 9.945, 6.303], [3.768, 1.677, 6.302], [3.768, 7.189, 6.302], [2.29, 2.927, 6.341], [2.29, 8.439, 6.341], [2.558, 5.682, 6.339], [2.558, 0.17, 6.339], [0.487, 4.53, 8.094], [0.487, 10.042, 8.094], [4.358, 1.773, 8.094], [4.358, 7.285, 8.094], [2.701, 3.645, 9.439], [2.701, 9.157, 9.439], [2.145, 0.889, 9.439], [2.145, 6.401, 9.439], [3.649, 2.117, 9.828], [3.649, 7.629, 9.828], [1.196, 4.873, 9.827], [1.196, 10.385, 9.827], [4.496, 0.32, 10.637], [4.496, 5.832, 10.637], [0.35, 3.076, 10.637], [0.35, 8.588, 10.637], [2.759, 2.006, 11.778], [2.787, 7.518, 11.763], [2.067, 4.762, 11.796], [2.073, 10.268, 11.748], [3.63, 0.2, 12.521], [3.64, 5.705, 12.535], [1.236, 2.961, 12.627], [1.225, 8.467, 12.53], [4.545, 4.172, 12.958], [4.557, 9.689, 12.955], [0.256, 1.428, 12.973], [0.326, 6.926, 12.941], [1.797, 3.304, 14.404], [1.921, 8.794, 14.305], [2.81, 0.539, 14.252], [3.098, 6.132, 14.34], [0.425, 5.293, 16.302], [0.281, 10.709, 15.576], [4.482, 2.452, 15.684], [4.557, 8.02, 16.259], [1.17, 3.483, 16.279], [1.249, 9.132, 16.042], [3.641, 0.8, 15.924], [3.564, 6.272, 16.164], [2.12, 1.76, 16.953], [2.118, 7.401, 16.676], [2.836, 4.494, 16.526], [2.731, 10.167, 16.884], [2.726, 4.58, 18.417], [0.593, 3.395, 18.844], [3.558, 1.947, 18.384], [2.226, 7.215, 18.563], [0.317, 5.556, 18.302], [1.721, 9.732, 18.584], [4.612, 8.086, 18.294], [0.992, 12.106, 18.528], [4.094, 10.512, 18.331], [4.156, 4.455, 20.242], [2.284, 2.969, 20.194], [-0.08, 1.911, 20.366], [3.974, 6.746, 20.124], [1.596, 5.607, 20.234], [3.411, 9.054, 20.119], [1.019, 8.18, 20.237], [2.813, 11.518, 20.114], [0.46, 10.596, 20.256], [2.754, 4.45, 22.008], [0.6, 3.225, 22.008], [3.292, 2.0, 22.008], [2.216, 6.9, 22.008], [0.062, 5.675, 22.008], [1.677, 9.35, 22.008], [4.369, 8.125, 22.008], [1.139, 11.8, 22.008], [3.831, 10.575, 22.008], [4.1, 3.838, 24.027], [1.946, 2.613, 24.027], [-0.207, 1.388, 24.027], [3.562, 6.287, 24.027], [1.408, 5.062, 24.027], [3.023, 8.737, 24.027], [0.87, 7.512, 24.027], [2.485, 11.187, 24.027], [0.331, 9.962, 24.027]]}, "structure_relaxed_by_DFT": {"cell_angstrom": [[4.846, 0.0, 0.0], [0.0, 11.024, 0.0], [0.0, 0.0, 29.527]], "elements": ["O", "O", "O", "O", "Ta", "Ta", "Ta", "Ta", "O", "O", "O", "O", "O", "O", "O", "O", "O", "O", "O", "O", "Ta", "Ta", "Ta", "Ta", "O", "O", "O", "O", "O", "O", "O", "O", "Ta", "Ta", "Ta", "Ta", "O", "O", "O", "O", "O", "O", "O", "O", "O", "O", "O", "O", "Ta", "Ta", "Ta", "Ta", "O", "O", "O", "O", "Fe", "Fe", "Fe", "Fe", "Fe", "Fe", "Fe", "Fe", "Fe", "Fe", "Fe", "Fe", "Fe", "Fe", "Fe", "Fe", "Fe", "Fe", "Fe", "Fe", "Fe", "Fe", "Fe", "Fe", "Fe", "Fe", "Fe", "Fe", "Fe", "Fe", "Fe", "Fe", "Fe", "Fe", "Fe", "Fe"], "positions_angstrom": [[0.146, 0.429, 5.5], [0.146, 5.942, 5.5], [4.702, 3.185, 5.5], [4.702, 8.697, 5.5], [1.08, 4.433, 6.303], [1.08, 9.945, 6.303], [3.768, 1.677, 6.302], [3.768, 7.189, 6.302], [2.29, 2.927, 6.341], [2.29, 8.439, 6.341], [2.558, 5.682, 6.339], [2.558, 0.17, 6.339], [0.487, 4.53, 8.094], [0.487, 10.042, 8.094], [4.358, 1.773, 8.094], [4.358, 7.285, 8.094], [2.701, 3.645, 9.439], [2.701, 9.157, 9.439], [2.145, 0.889, 9.439], [2.145, 6.401, 9.439], [3.649, 2.117, 9.828], [3.649, 7.629, 9.828], [1.196, 4.873, 9.827], [1.196, 10.385, 9.827], [4.496, 0.32, 10.637], [4.496, 5.832, 10.637], [0.35, 3.076, 10.637], [0.35, 8.588, 10.637], [2.765, 2.01, 11.767], [2.778, 7.529, 11.736], [2.069, 4.761, 11.77], [2.076, 10.27, 11.732], [3.641, 0.225, 12.517], [3.634, 5.712, 12.515], [1.264, 2.982, 12.679], [1.23, 8.484, 12.539], [4.562, 4.202, 12.966], [4.572, 9.711, 12.959], [0.252, 1.441, 12.983], [0.294, 6.958, 12.952], [1.847, 3.307, 14.394], [1.95, 8.824, 14.29], [2.789, 0.518, 14.23], [2.944, 6.157, 14.248], [0.364, 5.418, 16.236], [0.248, 10.778, 15.752], [4.51, 2.529, 15.622], [4.564, 8.08, 16.251], [1.116, 3.629, 16.361], [1.263, 9.203, 16.015], [3.595, 0.946, 15.873], [3.548, 6.37, 16.013], [2.186, 1.877, 16.867], [2.131, 7.461, 16.706], [2.797, 4.636, 16.563], [2.692, 10.243, 16.902], [2.854, 4.678, 18.513], [0.679, 3.471, 18.833], [3.436, 2.195, 18.562], [2.361, 7.137, 18.586], [0.217, 5.801, 18.487], [1.765, 9.692, 18.687], [4.582, 8.289, 18.422], [1.16, 12.166, 18.48], [4.006, 10.738, 18.532], [4.173, 4.092, 20.608], [2.092, 2.814, 20.592], [-0.106, 1.602, 20.567], [3.698, 6.509, 20.516], [1.53, 5.305, 20.567], [3.159, 8.932, 20.521], [0.977, 7.747, 20.522], [2.579, 11.407, 20.519], [0.415, 10.196, 20.558], [2.862, 4.674, 22.543], [0.709, 3.449, 22.543], [3.401, 2.224, 22.543], [2.324, 7.124, 22.543], [0.17, 5.899, 22.543], [1.786, 9.574, 22.543], [4.478, 8.349, 22.543], [1.247, 12.024, 22.543], [3.939, 10.799, 22.543], [4.208, 4.061, 24.561], [2.055, 2.836, 24.561], [-0.099, 1.612, 24.561], [3.67, 6.511, 24.561], [1.516, 5.286, 24.561], [3.132, 8.961, 24.561], [0.978, 7.736, 24.561], [2.593, 11.411, 24.561], [0.44, 10.186, 24.561]]}, "run_times": ["search of a film's placings with PET-MAD (92 atoms): 83 s on 16 vCPUs (AMD EPYC).", "r²SCAN+rVV10 relaxation of a slab, 5 runs (36 to 92 atoms): 28 to 1,871 s each on 16 vCPUs (AMD EPYC).", "r²SCAN+rVV10 levels of a slab (92 atoms): 174 s on 16 vCPUs (AMD EPYC)."]}